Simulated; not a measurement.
{"subject": "A step of wet etching: the Si–O bond of SiH(CH₃)₂–OSiH₃, attacked in water by H₃PO₄, with 3 further water molecules", "context": "The cluster is a free molecule that stands for one site of a silylated oxide or low-k film, with no lattice to hold it. The etchant is met in hot phosphoric acid. Clusters and etchants are crossed systematically, so this needn't be a workable etch, and one step's rate isn't a film's etch rate.", "cluster_smiles": "C[SiH:1](C)[O:2][SiH3]", "etchant_smiles": "[OH:3]P(O)(O)=O", "numbered_atoms": "1 is the centre, 2 leaves it, and 3 or an atom like it attacks. Protons on N, O, S and halogens are free to move, so the names are of the starting forms.", "total_charge": 0, "method": {"search": "A learned potential (OrbMol-v2), with a correction for the solvent that we fitted to DFT, searched at random for the complexes, intermediates and saddles, with protons passing directly or by way of the other molecules. It kept only paths on which the named etchant breaks the named bond, though a water may bind the centre too, and which leave the cluster's other bonds whole. So an attack by another of the molecules, on another bond or on a capping group may be faster. Most of that search ran on a quicker network that we taught to copy the potential, which then refined the lowest. All structures are closed shells, so no path by way of radicals, or of the solid's own electrons and holes, was searched.", "structures_and_vibrations": "B3LYP-D4 in PySCF, in a C-PCM continuum of water with SMD's radii (but at least 2 Å for metals), then converged the lowest candidates, followed each saddle downhill to both its ends by relaxations in short steps, and gave the vibrations, by differences of its forces. Its basis is def2-SVP on H to F, and def2-TZVP on heavier atoms without the main groups' f functions, with diffuse functions on N, chalcogens and halogens. Every structure, vibration and energy here is from DFT or beyond. ", "energies": "Final energies are single points by PySCF, in the def2-TZVPD basis with density fitting, in SMD's continuum of water at 25 °C, with SMD18's radii for Br and I and at least 2 Å for each metal. Elements past Kr have def2's scalar-relativistic core potentials, and there is no other relativity, no spin–orbit coupling and no counterpoise correction. The second continuum is C-PCM, with 1.2 times the van der Waals radii (1.32 Å for H, and at least 2.4 Å for metals) and no surface tensions. The values in a vacuum are on the same structures. There most ions with two or more negative charges don't bind their last electrons, which only the basis holds in. CCSD(T) is a composite estimate of its basis limit in a vacuum, with ωB97M-V's solvation energy added: Hartree–Fock in quadruple zeta, MP2's correlation extrapolated from triple and quadruple zeta (both by PySCF), and Psi4's DLPNO-CCSD(T) less its local MP2 in triple zeta, with its normal cut-offs, but for a tight one on pairs and looser ones on triples. The bases are jun-cc-pV(n+d)Z for H, B to F and Al to Cl, cc-pwCVnZ for the d block, and aug-cc-pwCVnZ less its highest diffuse shell for the heavier p block, with core potentials from Cu on. The d block's outer cores and the heavier p block's d shells are correlated, and other cores are frozen. On 14 small reactions of ours, the local approximation was 0.014 eV (0.6% of their mean size) from canonical CCSD(T) on average, and at most 0.04 eV (3%), and bound every complex a little too weakly.", "charges_and_bond_orders": "Charges, Wiberg's bond orders (both in intrinsic atomic orbitals) and frontier levels are ωB97M-V's in SMD. Atoms are numbered by their lines in that point's own structure, and angles are in degrees.", "free_energies": "A free energy adds to each method's energy the zero-point and thermal terms of a rigid rotor and harmonic oscillator, with Grimme's free-rotor entropy for soft modes, at 1 mol/L. Each state is the lowest arrangement that was found for it, with no symmetry number or entropy of conformers, so values are for one bond. Changes of conformer and of hydrogen bonds, the moves of protons away from an intermediate's centre or within the reactants' and products' complexes, and a metal's uptake of water are all taken to be fast.", "barriers_and_rates": "The barrier is the largest rise in free energy along the path, from the separate reactants, their complex, or any intermediate that is reached before that rise's top. B3LYP-D4, with estimated thermal terms, judges which minima off the path are so reached. But where such a minimum seemed deep enough to raise the barrier, and its way in lay within about 30 kJ/mol of that top, ωB97M-V at 25 °C settles it for all methods. Every method's barrier is along the path that is lowest by ωB97M-V, which needn't be its own lowest. Rates are Eyring's, with no tunnelling or recrossing. The continuum is that of pure water at 25 °C at every temperature, which is a rough stand-in for a hot or concentrated bath, and its own entropy is counted in the energy. Bringing molecules together costs a gas's entropy here, so a barrier from the separate reactants probably grows too fast with temperature, by roughly 15 kJ/mol in 100 K, and these rates give no reliable activation energy."}, "known_errors": "These calculations missed their check against measurements, in every method. On 31 measured rates of molecules in water, ωB97M-V's barriers are 13 kJ/mol (17%) off on average, which is over a hundredfold in rate. It orders 49 of 53 clearly different pairs of molecules' rates rightly, but its differences are about as far off as the measured ones are large. Against 19 etch rates of Si, Ge and their compounds, each taken as one site's barrier, it's 27 kJ/mol (30%) off, and orders only 16 of 21 clear pairs rightly, so it doesn't predict selectivities. Its 22 activation energies are 30 kJ/mol (51%) too low on average. No molecule tested an oxidation, fluoride's attack on Si, or any bond of Si or Ge but Si–O, and nothing tested HfO₂, ZrO₂, a low-k film or any III–V compound but AlN. For Si–O bonds, ωB97M-V's barriers are 13 kJ/mol (19%) too high on average for four methylsiloxanes with H₃O⁺ and OH⁻, but 30 (30%) too low against six etch rates of silica. In our own tests, three new searches in place of the one, with an earlier and less thorough way of following them up, moved 102 barriers by 4 kJ/mol (6%) on average, 13 of them by over 10, and by at most 26. Converging and vibrating the structures again in a triple-zeta basis on every atom moved 21 smaller cases' barriers by 1.2 kJ/mol (1.4%) on average, and by at most 4. The forces leave out the grid's response. Adding it, on a finer grid, moved 34 structures' free energies by 0.3 kJ/mol on average (0.4% of a typical barrier), and by at most 3.", "separate_reactants": {"about": "The zero of every level is the cluster alone at 1 mol/L, and the etchant together with its waters at 1 mol/L, each in the continuum.", "cluster": {"centre": "Si2", "centre's_charge": 1.42, "centre's_neighbours": [{"atoms": "Si2–O4", "group": "O(Si), which leaves", "length_ang": 1.663, "bond_order": 0.71, "charge": -1.01, "hydrogen_bonds_accepted": 0}, {"atoms": "Si2–C1", "group": "CH₃", "length_ang": 1.86, "bond_order": 0.84, "charge": -0.92, "angle_from_the_leaving_atom": 109}, {"atoms": "Si2–C3", "group": "CH₃", "length_ang": 1.86, "bond_order": 0.84, "charge": -0.92, "angle_from_the_leaving_atom": 110}, {"atoms": "Si2–H9", "group": "H", "length_ang": 1.488, "bond_order": 0.89, "charge": -0.2, "angle_from_the_leaving_atom": 105}], "highest_filled_eV": -10.394, "lowest_empty_eV": 1.067}, "etchant_with_its_waters": {"molecules": "H₃PO₄ + 3 H₂O", "highest_filled_eV": -11.023, "imaginary_modes_counted_as_real_per_cm": ["14i"]}}, "mechanism": "direct: no adduct of the new group was found to lie on the path", "lowest_path_found": [{"point": "the reactants' complex", "molecules": "Si₂C₂H₁₀O + H₃PO₄ + 3 H₂O", "free_energy_at_25_C_kJ_per_mol": {"ωB97M-V": 25.3, "PBE0-D3(BJ)": 20.2, "r²SCAN-D4": 21.2, "LC-ωPBE-D3(BJ)": 22.5, "ωB97M-V in C-PCM": 31.0}, "energy_without_thermal_terms_by_ωB97M-V_kJ_per_mol": -36.2, "centre": "Si2", "centre's_charge": 1.4, "centre's_neighbours": [{"atoms": "Si2–O4", "group": "O(Si), which leaves", "length_ang": 1.689, "bond_order": 0.67, "charge": -0.99, "hydrogen_bonds_accepted": 1}, {"atoms": "Si2–C1", "group": "CH₃", "length_ang": 1.855, "bond_order": 0.87, "charge": -0.9, "angle_from_the_leaving_atom": 107}, {"atoms": "Si2–C3", "group": "CH₃", "length_ang": 1.856, "bond_order": 0.85, "charge": -0.91, "angle_from_the_leaving_atom": 109}, {"atoms": "Si2–H17", "group": "H", "length_ang": 1.489, "bond_order": 0.89, "charge": -0.19, "angle_from_the_leaving_atom": 106}]}, {"point": "saddle 1", "what": "Between the two ends of its descents, Si2–O10 forms, Si2–O4 breaks, H29 moves from O11 to O12 and H30 moves from O12 to O4.", "unstable_mode_per_cm": "495i", "that_mode_mostly_changes": ["O4–H30", "O12–H30"], "free_energy_at_25_C_kJ_per_mol": {"ωB97M-V": 88.7, "PBE0-D3(BJ)": 88.7, "r²SCAN-D4": 87.1, "LC-ωPBE-D3(BJ)": 86.6, "ωB97M-V in C-PCM": 94.7}, "energy_without_thermal_terms_by_ωB97M-V_kJ_per_mol": 36.6, "centre": "Si2", "centre's_charge": 1.33, "centre's_neighbours": [{"atoms": "Si2–O4", "group": "O(Si), which leaves", "length_ang": 1.886, "bond_order": 0.43, "charge": -0.93, "hydrogen_bonds_accepted": 1}, {"atoms": "Si2–C1", "group": "CH₃", "length_ang": 1.866, "bond_order": 0.87, "charge": -0.88, "angle_from_the_leaving_atom": 96}, {"atoms": "Si2–C3", "group": "CH₃", "length_ang": 1.87, "bond_order": 0.86, "charge": -0.88, "angle_from_the_leaving_atom": 94}, {"atoms": "Si2–O10", "group": "O(P)", "length_ang": 2.077, "bond_order": 0.31, "charge": -0.98, "hydrogen_bonds_accepted": 1, "angle_from_the_leaving_atom": 169}, {"atoms": "Si2–H17", "group": "H", "length_ang": 1.474, "bond_order": 0.89, "charge": -0.19, "angle_from_the_leaving_atom": 87}], "other_changing_bonds": [{"atoms": "O4–H30", "length_ang": 1.251, "bond_order": 0.37}, {"atoms": "O11–H29", "length_ang": 1.555, "bond_order": 0.18}, {"atoms": "O12–H29", "length_ang": 1.026, "bond_order": 0.65}, {"atoms": "O12–H30", "length_ang": 1.169, "bond_order": 0.46}]}, {"point": "the products' complex", "molecules": "SiC₂H₉PO₄ + SiH₄O + 3 H₂O", "free_energy_at_25_C_kJ_per_mol": {"ωB97M-V": 22.3, "PBE0-D3(BJ)": 14.5, "r²SCAN-D4": 15.5, "LC-ωPBE-D3(BJ)": 19.7, "ωB97M-V in C-PCM": 20.8}, "energy_without_thermal_terms_by_ωB97M-V_kJ_per_mol": -39.8, "centre": "Si2", "centre's_charge": 1.41, "centre's_neighbours": [{"atoms": "Si2–O4", "group": "OH(Si), which leaves", "length_ang": 4.77, "bond_order": 0, "charge": -0.91, "hydrogen_bonds_accepted": 1}, {"atoms": "Si2–C1", "group": "CH₃", "length_ang": 1.854, "bond_order": 0.86, "charge": -0.91}, {"atoms": "Si2–C3", "group": "CH₃", "length_ang": 1.854, "bond_order": 0.86, "charge": -0.91}, {"atoms": "Si2–O10", "group": "O(P)", "length_ang": 1.697, "bond_order": 0.65, "charge": -0.96, "hydrogen_bonds_accepted": 0}, {"atoms": "Si2–H17", "group": "H", "length_ang": 1.482, "bond_order": 0.9, "charge": -0.18}]}], "barrier": {"at_25_C_kJ_per_mol": {"ωB97M-V": 88.7, "PBE0-D3(BJ)": 88.7, "r²SCAN-D4": 87.1, "LC-ωPBE-D3(BJ)": 86.6, "ωB97M-V in C-PCM": 94.7}, "range_over_the_methods_kJ_per_mol": 8.1, "that_range_as_percent_of_ωB97M-V's_barrier": 9, "by_ωB97M-V_it_runs": "from the separate reactants to saddle 1", "its_parts_by_ωB97M-V_kJ_per_mol": {"energy_in_a_vacuum": -13.0, "the_continuum": 49.7, "zero_point_energy": -1.2, "thermal_enthalpy": 0.9, "minus_T_times_entropy": 52.4}, "the_same_rise_by_the_structures'_B3LYP-D4_kJ_per_mol": 96.3}, "rates": [{"celsius": 25, "barrier_by_ωB97M-V_kJ_per_mol": 88.7, "log10_of_the_rate_per_second_with_1_mol_per_L_of_etchant": {"ωB97M-V": -2.7, "PBE0-D3(BJ)": -2.7, "r²SCAN-D4": -2.5, "LC-ωPBE-D3(BJ)": -2.4, "ωB97M-V in C-PCM": -3.8}, "log10_of_the_dilute_rate_constant_from_the_separate_reactants_by_ωB97M-V_L_per_mol_s": -2.7}, {"celsius": 80, "barrier_by_ωB97M-V_kJ_per_mol": 98.9, "log10_of_the_rate_per_second_with_1_mol_per_L_of_etchant": {"ωB97M-V": -1.8, "PBE0-D3(BJ)": -1.8, "r²SCAN-D4": -1.5, "LC-ωPBE-D3(BJ)": -1.5, "ωB97M-V in C-PCM": -2.7}}, {"celsius": 160, "barrier_by_ωB97M-V_kJ_per_mol": 113.7, "log10_of_the_rate_per_second_with_1_mol_per_L_of_etchant": {"ωB97M-V": -0.8, "PBE0-D3(BJ)": -0.8, "r²SCAN-D4": -0.6, "LC-ωPBE-D3(BJ)": -0.5, "ωB97M-V in C-PCM": -1.5}}], "net_reaction": {"about": "That bond's reaction with the neutral reagent, between separate molecules in the continuum with no explicit water, each at 1 mol/L but for water, which is pure. Against eight measured equilibria, ωB97M-V's net reactions are 28 kJ/mol (109%) too favourable for the four in which HF replaces a borate's OH, and 6 (47%) off on average for the rest.", "smiles": "C[SiH](C)O[SiH3] + O=P(O)(O)O >> C[SiH](C)OP(=O)(O)O + O[SiH3]", "free_energy_at_25_C_kJ_per_mol": {"ωB97M-V": 2.6, "PBE0-D3(BJ)": 3.0, "r²SCAN-D4": 4.4, "LC-ωPBE-D3(BJ)": 1.7, "CCSD(T)": 3.6, "ωB97M-V in C-PCM": 5.6}, "energy_without_thermal_terms_by_ωB97M-V_kJ_per_mol": -3.3}, "starts_in_the_search": 9199, "series": ["Si(CH₃)₂R–OSiH₃, in which what changes is the group R on the centre", "SiH(CH₃)₂–OSiH₃ with each etchant"], "structures_ang": {"the separate cluster": ["C -0.724 -1.777 -0.343", "Si -0.643 -0.204 0.646", "C 0.834 -0.171 1.776", "O -0.582 1.098 -0.388", "Si 0.259 1.811 -1.601", "H -0.810 -2.647 0.330", "H 0.189 -1.904 -0.949", "H -1.593 -1.780 -1.022", "H -1.894 -0.024 1.430", "H 0.782 -1.007 2.495", "H 1.769 -0.274 1.200", "H 0.881 0.771 2.347", "H 1.596 2.244 -1.122", "H -0.504 2.995 -2.063", "H 0.440 0.869 -2.735"], "the reactants' complex": ["C -0.646 2.381 -1.086", "Si -1.871 0.995 -0.953", "C -1.764 -0.211 -2.360", "O -1.559 0.181 0.494", "Si -2.391 -0.936 1.403", "O 0.826 0.753 1.560", "P 2.034 -0.036 0.909", "O 2.456 -1.177 1.894", "O 3.255 0.933 1.035", "O 1.711 -0.497 -0.469", "O 2.992 3.219 -0.172", "O 0.280 -2.806 -0.745", "O 0.938 -3.254 1.840", "H -0.679 3.035 -0.200", "H 0.376 1.984 -1.192", "H -0.872 2.991 -1.976", "H -3.258 1.521 -0.833", "H -0.739 -0.602 -2.460", "H -2.449 -1.062 -2.210", "H -2.038 0.286 -3.306", "H -3.641 -0.327 1.916", "H -2.720 -2.118 0.572", "H -1.509 -1.327 2.524", "H -0.064 0.552 1.159", "H 1.846 -2.002 1.901", "H 3.157 1.819 0.546", "H 3.423 3.224 -1.042", "H 2.050 3.365 -0.362", "H 0.740 -1.931 -0.731", "H -0.628 -2.614 -1.023", "H 0.559 -3.185 0.924", "H 0.185 -3.152 2.443"], "saddle 1": ["C -1.761 1.380 -0.842", "Si -0.547 0.170 -0.103", "C -0.031 -1.302 -1.135", "O -1.806 -0.804 0.907", "Si -3.402 -1.194 0.662", "O 2.476 2.409 0.867", "P 2.426 1.276 -0.265", "O 2.957 0.032 0.358", "O 3.356 1.806 -1.454", "O 1.045 1.243 -0.896", "O 1.948 -1.859 2.016", "O -0.550 -1.905 2.658", "O 0.761 1.640 -3.631", "H -2.608 0.848 -1.306", "H -1.296 2.007 -1.614", "H -2.172 2.040 -0.060", "H 0.112 0.490 1.176", "H -0.896 -1.950 -1.344", "H 0.421 -0.993 -2.088", "H 0.711 -1.904 -0.587", "H -3.608 -1.665 -0.728", "H -4.267 -0.016 0.908", "H -3.745 -2.274 1.618", "H 2.094 3.262 0.598", "H 2.527 -1.844 2.794", "H 4.300 1.870 -1.229", "H 2.274 -1.129 1.428", "H -0.664 -1.417 3.491", "H 0.448 -1.861 2.422", "H -1.182 -1.375 1.829", "H 0.867 1.500 -2.664", "H -0.186 1.518 -3.787"], "the products' complex": ["C 1.285 1.365 1.219", "Si 1.597 1.420 -0.608", "C 2.821 0.149 -1.178", "O -2.162 -0.003 1.961", "Si -1.470 -0.107 3.462", "O -0.906 -0.647 -2.832", "P -1.012 0.110 -1.475", "O -2.344 0.903 -1.638", "O -0.962 -0.779 -0.270", "O 0.136 1.175 -1.435", "O 0.961 -2.384 -2.949", "O 0.751 -2.917 -0.300", "O -3.102 2.093 0.504", "H 0.440 2.014 1.498", "H 2.180 1.712 1.761", "H 1.065 0.337 1.544", "H 1.987 2.781 -1.045", "H 2.920 0.154 -2.275", "H 3.811 0.357 -0.739", "H 2.509 -0.858 -0.860", "H -2.545 -0.438 4.428", "H -0.430 -1.164 3.475", "H -0.859 1.187 3.853", "H -0.136 -1.332 -2.908", "H -2.651 1.421 -0.804", "H -1.665 -0.329 1.158", "H 0.986 -2.678 -2.000", "H 1.817 -1.956 -3.107", "H 0.100 -2.183 -0.195", "H 0.260 -3.727 -0.095", "H -2.581 2.893 0.678", "H -2.800 1.430 1.173"]}, "run_times": ["search by a learned potential (OrbMol-v2) plus a model of solvation (32 atoms): 770 s on 32 vCPUs (AMD EPYC).", "convergence of saddles, with the descents to their ends, by B3LYP-D4 in C-PCM water, in PySCF, 3 runs (32 atoms): 1,317 to 2,048 s each on 16 vCPUs (AMD EPYC).", "relaxation of the lowest candidates by B3LYP-D4 in C-PCM water, in PySCF, 2 runs (32 atoms): 535 to 657 s each on 16 vCPUs (AMD EPYC).", "vibrations by B3LYP-D4 in C-PCM water, in PySCF, 3 runs (32 atoms): 796 to 918 s each on 32 vCPUs (AMD EPYC).", "def2-TZVPD single points in PySCF, in four functionals in SMD water, and in ωB97M-V also in C-PCM and a vacuum, 5 runs (32 atoms): 786 to 937 s each on 8 vCPUs (AMD EPYC, Intel Xeon).", "search by a learned potential (OrbMol-v2) plus a model of solvation, 3 runs (15 to 17 atoms): 146 to 428 s each on 16 vCPUs (AMD EPYC, Intel Xeon).", "relaxation of the lowest candidates by B3LYP-D4 in C-PCM water, in PySCF, 5 runs (6 to 17 atoms): 17 to 330 s each on 4 vCPUs (AMD EPYC).", "vibrations by B3LYP-D4 in C-PCM water, in PySCF, 3 runs (6 to 15 atoms): 21 to 272 s each on 4 vCPUs (AMD EPYC).", "vibrations by B3LYP-D4 in C-PCM water, in PySCF, 2 runs (17 atoms): 212 to 241 s each on 16 vCPUs (AMD EPYC).", "search by a learned potential (OrbMol-v2) plus a model of solvation, 2 runs (6 to 8 atoms): 18 to 161 s each on 4 vCPUs (AMD EPYC).", "def2-TZVPD single points in PySCF, in four functionals in SMD water, and in ωB97M-V also in C-PCM and a vacuum, 5 runs (6 to 17 atoms): 39 to 293 s each on 4 vCPUs (AMD EPYC)."]}